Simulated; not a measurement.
{"formula": "Cu7Ag", "space_group": "C2/m", "property": "optical response and colour of a metal", "method": {"name": "r²SCAN", "program": "dft", "known_error": "In our tests on 21 metals, its reflectance near 633 nm missed the measured one by 4 percentage points in the median, but by 19 to 28 in copper, TiN and AuAl₂, and in an earlier test by 38 in VN."}, "notes": ["The spectrum is that of independent particles, without local fields or spin–orbit coupling. The free electrons' damping isn't calculated, but taken as 0.1 eV. The transitions between bands are smeared by 0.1 eV, and their lifetimes, which would smooth peaks and dips, are left out.", "A reflectance is a flat surface's at normal incidence, and the colour is that of its mirror reflection in daylight. They and ε are means over polarisations. The film is free-standing and has that mean ε, and the sunlight is AM1.5G. The sphere is far smaller than the wavelength, and a value for a range is a mean over photon energy.", "r²SCAN puts the filled d bands of Cu too high, so any transitions from them begin too low, in a true metal by some tenths of an eV.", "The lowest plasmon is taken as the first energy at which ε₁ rises through zero with an ε₂ under 2, or under 5 if that zero is sharp."], "values": {"unscreened_plasma_energy_of_free_electrons_eV": 8.71, "polarisation_of_plasmon_and_onset": "none, as they are those of the mean ε", "lowest_plasmon_eV": null, "interband_onset_eV": null, "reflectance_percent": {"450 nm": 57, "550 nm": 66, "633 nm": 72, "650 nm": 75}, "permittivity_at_633_nm": {"ε1": -10, "ε2": 7.6}, "interband_ε2": {"0.5 eV": 11, "0.75 eV": 2.9, "1 eV": 1.3, "1.25 eV": 0.64, "1.5 eV": 0.43, "2 eV": 6.9, "3 eV": 6.5, "5 eV": 6.5}, "plasmonic_quality_−ε1/ε2_at_633_nm": 1.4, "colour_CIELAB": {"L*": 85, "a*": 1, "b*": 9, "C*": 9}, "sunlight_absorbed_by_an_opaque_piece_percent": 19, "daylight_through_a_10_nm_film_percent": 41, "width_of_hyperbolic_range_eV": 0.0, "absorption_of_a_small_sphere_in_water_um2_per_um3": {"400 to 700 nm": 29, "700 to 1350 nm": 1.1}, "mean_interband_ε2_from_800_to_2500_nm": 2.2}, "structure": {"cell": {"a": 16.86, "b": 2.611, "c": 4.459, "beta": 94.26}, "sites": [["Cu", "2a", 0, 0, 0], ["Cu", "4i", 0.1316, 0, 0.3739], ["Cu", "4i", 0.2485, 0, 0.7521], ["Cu", "4i", 0.3725, 0, 0.1156], ["Ag", "2d", 0, 0.5, 0.5]], "relaxed_in": "r²SCAN", "starting_structure": "a calculated one from the Open Quantum Materials Database"}, "ground_state": {"method": "r²SCAN", "program": "dft", "energy_above_hull_meV_per_atom": 66, "magnetic_order": "none"}, "notes_on_the_results": {"notes": ["The mean ε₁ first rises through zero at 9.42 eV, but with an ε₂ of 2.0 that is too damped to count as a plasmon. With such a loss a zero counts only if its width is under a fifth of its energy, and this one's width is more than that energy. The mean ε has no plasmon up to 21 eV.", "Up to 8 eV, the mean ε₂ of the transitions between bands has local peaks of 7.4 at 2.2 eV and 7.0 at 4.7 eV. It is already over 1 at 0.3 eV, the lowest energy that is looked at, so no onset is given. But it falls under 1 higher up. Counting only energies below 5 eV, it stays there longest from 1.09 eV, and that stretch ends at 1.63 eV.", "Between 0.5 and 5 eV, a small sphere of it in water absorbs with its most prominent peak at 3.88 eV, where its cross-section for each volume is 69 μm² per μm³ and ε is −1.6 + 5.3i. The sphere's plasmon needs ε₁ near −3.5 and a small ε₂.", "From 4.21 eV to 4.40 eV, ε₁ is negative for one polarisation and positive for another. But to count as hyperbolic it has to be larger in size than ε₂ in both, and no such range is 0.05 eV wide. Within that stretch it comes nearest at 4.32 eV, where ε is −0.45 + 6.2i along b and 0.17 + 6.3i nearly perpendicular to the bc plane.", "The remaining notes are on the crystal's structure and ground state.", "Another structure of this formula, one from OQMD in space group Pmmm, lies 16 meV per atom below the crystal."]}, "run_times": {"this_property": ["r²SCAN single point with independent-particle optics (8 atoms, 640 k-points, 320-point k-mesh for the optics, 111 bands, k·p interpolation between the k-points): 3.0 min on 4 vCPUs (AMD EPYC)."]}}